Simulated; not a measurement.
{"formula": "La4Ni3Pd", "space_group": "Pmm2", "property": "optical response and colour of a metal", "method": {"name": "r²SCAN", "program": "dft", "known_error": "In our tests on 21 metals, its reflectance near 633 nm missed the measured one by 4 percentage points in the median, but by 19 to 28 in copper, TiN and AuAl₂, and in an earlier test by 38 in VN."}, "notes": ["The spectrum is that of independent particles, without local fields or spin–orbit coupling. The free electrons' damping isn't calculated, but taken as 0.1 eV. The transitions between bands are smeared by 0.1 eV, and their lifetimes, which would smooth peaks and dips, are left out.", "A reflectance is a flat surface's at normal incidence, and the colour is that of its mirror reflection in daylight. They and ε are means over polarisations. The film is free-standing and has that mean ε, and the sunlight is AM1.5G. The sphere is far smaller than the wavelength, and a value for a range is a mean over photon energy.", "r²SCAN misplaces the f levels of La, so the transitions from or to them are unreliable.", "The lowest plasmon is taken as the first energy at which ε₁ rises through zero with an ε₂ under 2, or under 5 if that zero is sharp. The strongest peak of energy loss can lie far higher. Over 8 eV ε₁ often grazes zero, so the plasmon can be many eV wide, and another zero could have counted. Its energy hasn't been tested against measurement."], "structure": {"cell": {"a": 3.894, "b": 4.492, "c": 10.72}, "sites": [["La", "1a", 0, 0, 0], ["La", "1b", 0, 0.5, 0.279], ["La", "1c", 0.5, 0, 0.4968], ["La", "1d", 0.5, 0.5, 0.7585], ["Ni", "1a", 0, 0, 0.7033], ["Ni", "1b", 0, 0.5, 0.5586], ["Ni", "1c", 0.5, 0, 0.2202], ["Pd", "1d", 0.5, 0.5, 0.0544]], "relaxed_in": "r²SCAN", "starting_structure": "a calculated one from the Alexandria database"}, "values": {"unscreened_plasma_energy_of_free_electrons_eV": 4.24, "least_unscreened_plasma_energy_over_polarisations_eV": 3.39, "polarisation_of_plasmon_and_onset": "along b", "lowest_plasmon_eV": 11.45, "interband_onset_eV": null, "reflectance_percent": {"450 nm": 52, "550 nm": 55, "633 nm": 57, "650 nm": 57}, "permittivity_at_633_nm": {"ε1": -2.0, "ε2": 21}, "interband_ε2": {"0.5 eV": 39, "0.75 eV": 27, "1 eV": 23, "1.25 eV": 22, "1.5 eV": 24, "2 eV": 20, "3 eV": 13, "5 eV": 6.3}, "plasmonic_quality_−ε1/ε2_at_633_nm": 0.09, "colour_CIELAB": {"L*": 79, "a*": 0, "b*": 3, "C*": 3}, "sunlight_absorbed_by_an_opaque_piece_percent": 42, "daylight_through_a_10_nm_film_percent": 23, "width_of_hyperbolic_range_eV": 0.0, "absorption_of_a_small_sphere_in_water_um2_per_um3": {"400 to 700 nm": 16, "700 to 1350 nm": 5.7}, "mean_interband_ε2_from_800_to_2500_nm": 26}, "ground_state": {"method": "r²SCAN", "program": "dft", "energy_above_hull_meV_per_atom": 11, "magnetic_order": "none"}, "notes_on_the_results": {"notes": ["The free electrons' plasma energy is 4.24 eV (4.3 along a, 4.9 along b and 3.4 along c). The plasmon is given for light polarised along b, where the crystal conducts best. With the transitions between bands, the lowest plasmon lies at 11.45 eV, where that polarisation's ε₁ rises through zero and ε₂, with the free electrons' part, is 0.83.", "For light polarised along b, the ε₂ of the transitions between bands is already over 1 at 0.3 eV, the lowest energy that is looked at, so no onset is given. A clear window, in which it stays under 1 just above the plasmon, is looked for only where the plasmon lies under 5 eV.", "At 633 nm, by axis, ε is −5.3 + 22i along a, −3.0 + 16i along b and 2.4 + 25i along c. Depending on the polarisation, it reflects 60% along a, 54% along b and 56% along c, a contrast of 6 points.", "The absorption of a small sphere of it in water has no strong, clear peak between 0.5 and 5 eV, but rises to 84 μm² per μm³ by 5 eV. The sphere's plasmon needs ε₁ near −3.5 and a small ε₂.", "From 1.04 eV to 2.07 eV, ε₁ is negative for one polarisation and positive for another. But to count as hyperbolic it has to be larger in size than ε₂ in both, and no such range is 0.05 eV wide. Within that stretch it comes nearest at 1.28 eV, where ε is 4.8 + 27i along a, −7.3 + 21i along b and 7.6 + 22i along c."]}, "run_times": {"this_property": ["r²SCAN single point with independent-particle optics (8 atoms, 336 k-points, 168-point k-mesh for the optics, 182 bands, k·p interpolation between the k-points): 2.9 min on 4 vCPUs (AMD EPYC)."]}}